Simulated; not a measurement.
{"formula": "Mg2VO4", "space_group": "I4_1/amd", "property": "refractive index and optical absorption", "method": {"name": "r²SCAN+U by independent particles, moved to HSE06's gap, without excitons, local fields, phonons or spin–orbit coupling", "program": "dft", "known_error": "We have no test on magnets, and in our tests on 54 other crystals with direct gaps over 1.2 eV, it missed the refractive index measured below the gap by 3% on average."}, "notes": ["HSE06 can hold up moments and open a false gap in a compound that is really a metal, as many with one d electron or a mixed valence are.", "The onsets share the error of HSE06's gap. In our tests on seven magnetic oxides of Ti or V, HSE06's gap was 0.9 to 2.2 eV wider than the measured one.", "Coordinates of k are in the reciprocal axes of the conventional cell.", "The remaining notes are on the crystal's structure and ground state.", "A real form can lie above another if it is made at high pressure or temperature. DFT can also misrank two forms, as r²SCAN puts rutile above anatase, and hcp Co above bcc.", "r²SCAN+U can choose the wrong magnetic order, or give one to a crystal that really has none.", "A U can give moments to a compound with one d electron that really has none, as it does the metal SrVO₃, and VO₂, whose ions really pair."], "caution": "Some of these results are doubtful; see the notes after them.", "structure": {"origin_choice": 2, "cell": {"a": 5.84, "c": 8.467}, "sites": [["Mg", "8c", 0, 0, 0], ["V", "4b", 0, 0.25, 0.375], ["O", "16h", 0, 0.0018, 0.2454]], "relaxed_in": "r²SCAN+U (U = 1 eV on V)", "starting_structure": "a calculated one from the Materials Project"}, "values": {"refractive_index_at_long_wavelengths": 1.91, "electronic_permittivity": 3.66, "refractive_index_at_589_nm": 1.97, "birefringence_at_long_wavelengths": 0.011, "birefringence_at_589_nm": 0.006, "abbe_number": null, "onset_of_direct_absorption_at_1_per_μm_eV": 2.57, "onset_above_band_gap_eV": 0.2, "onset_of_direct_absorption_at_10_per_μm_eV": 5.51, "direct_absorption_at_589_nm_per_μm": 0, "efficiency_of_an_ideal_solar_cell_0.5_μm_thick_by_direct_absorption_percent": 8.5}, "ground_state": {"method": "r²SCAN+U", "program": "dft", "energy_above_hull_meV_per_atom": 43, "magnetic_order": "ferromagnetic", "kind_of_order_is_decided_in_this_method": false}, "notes_on_the_results": {"notes": ["Every transition is moved up by 1.65 eV, which makes the least direct gap 2.38 eV, as in HSE06. That is also its band gap, to within 0.02 eV.", "The transition across r²SCAN+U's least direct gap, at a point near k = (0, 0, 0.74), is forbidden or nearly so: its Kane energy 2|p|²/m is under 0.01 eV. No transition at that point up to 3.0 eV higher has a mean Kane energy of 1 eV.", "Some polarisation reaches 1 per μm at 2.53 eV, and at 2.73 eV all of them do, a spread of 0.20 eV. By axis, it is first reached at 2.53 eV across c and 2.73 eV along c.", "Up to 9 eV, the mean ε₂, smoothed, has peaks of 0.48 at 2.9 eV, 0.50 at 3.7 eV and 2.1 at 5.7 eV.", "The mean index rises by 0.0846 from 656 to 486 nm, for an Abbe number of 11.5, which doesn't count, since the crystal absorbs at or near those wavelengths.", "Sunlight (AM1.5G) offers 7.9 mA/cm² above the band gap of 2.37 eV, of which a film 500 nm thick on a mirror, with no reflection at its front, absorbs 4.5. With only the radiative loss of a perfect absorber with that gap, a film's efficiency would be 8.5%. That is as uncertain as the absorption near the edge.", "The shift exceeds the gap that it corrects, so the strength of the absorption near the edge is uncertain. Where that absorption is strong, the index is uncertain too, even at long wavelengths. In a magnet one shift for all transitions is crude, and those within an ion's own shell, which colour many such crystals, are missing.", "The remaining notes are on the crystal's structure and ground state.", "Another structure of this formula, one built by analogy in space group Imma, lies 29 meV per atom below the crystal.", "The magnetic order is undecided, since the lowest states are too close to rank with confidence.", "The gap depends on the order: in r²SCAN+U and on the same k-points, another state, with opposed spins and no net moment, has a gap that is 0.11 eV wider."]}, "run_times": {"this_property": ["HSE06 single point with band energies (14 atoms, 75 k-points, bands at 3 k-points, spin-polarised): 71 s on 16 vCPUs (Intel Xeon).", "r²SCAN+U single point with independent-particle optics, 2 runs (14 atoms, 7×7×7 k-mesh, spin-polarised): 52 s (1 k-point for the optics, 28 empty bands) and 9.9 min (46 empty bands) on 4 vCPUs (Intel Xeon).", "Together these used 62 vCPU-minutes."]}}